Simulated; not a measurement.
{"formula": "Sb2Te2S", "space_group": "R-3m", "property": "relaxed structure and formation energy", "method": {"name": "r²SCAN+rVV10", "program": "dft", "known_error": "On layered crystals in our tests, it missed measured formation enthalpies by 0.08 eV per atom and volumes by 1.9% on average. Its competing phases and elements may have used any of our builds. Put on one zero, their energies agreed within 0.13 meV per atom in nine of ten, but about one magnetic run in fifty ended in another state."}, "notes": ["A learned potential took the relaxation's first steps, and DFT finished it. No distortion of lower symmetry was looked for, except any that an order of spins or orbitals brings, so the crystal may be unstable against one.", "The hull is built from a list of measured and predicted phases of these elements, in the same method. Most of those were relaxed by a learned potential and then loosely by DFT, which in a few left the potential's cell as it was.", "The formation energy is relative to rhombohedral Sb, trigonal Te and orthorhombic S₈.", "Our list of phases has no other structure of this formula, so none was compared.", "Without spin–orbit coupling, a narrow gap in r²SCAN+rVV10 of a compound of Sb, Te, Hg or Tl can be too wide as well as too narrow.", "With spin–orbit coupling a gap in r²SCAN+rVV10 is usually too narrow, so it needn't be nearer the real one than the gap without."], "caution": "Some of these results are doubtful; see the notes after them.", "structure": {"cell": {"a": 4.156, "c": 30.055}, "sites": [["Sb", "6c", 0, 0, 0.3887], ["Te", "6c", 0, 0, 0.2199], ["S", "3a", 0, 0, 0]], "relaxed_in": "r²SCAN+rVV10", "before_relaxation": {"source": "a calculated one from the Alexandria database", "space_group": "R-3m", "cell": {"a": 4.192, "c": 30.898}, "sites": [["Sb", "6c", 0, 0, 0.3875], ["Te", "6c", 0, 0, 0.2221], ["S", "3a", 0, 0, 0]]}}, "values": {"formation_energy_eV_per_atom": -0.19, "energy_above_hull_meV_per_atom": 2, "cohesive_energy_eV_per_atom": 2.92, "band_gap_eV": 0.28, "gap_is_direct": true, "least_direct_gap_eV": 0.28, "density_g_per_cm3": 5.88, "volume_Å3_per_atom": 29.97, "magnetic_order": "none", "formation_energy_with_spin_orbit_eV_per_atom": -0.18, "band_gap_with_spin_orbit_eV": 0.0, "states_at_fermi_level_with_spin_orbit_per_eV_per_atom": 0.001, "dimensions_of_bonding": 2, "is_polar": false, "nearest_neighbours_Å": {"Sb–S": 2.92, "Sb–Te": 2.97}, "neighbours": {"Sb": "3 S at 2.92 Å and 3 Te at 2.97 Å", "Te": "3 Sb at 2.97 Å", "S": "6 Sb at 2.92 Å"}, "lowest_mixture_of_other_formulas": [{"formula": "Sb2Te3", "space_group": "R-3m", "share_of_atoms": 0.667, "formation_energy_eV_per_atom": -0.128, "structure_is_from": "the Materials Project"}, {"formula": "Sb2S3", "space_group": "Pnma", "share_of_atoms": 0.333, "formation_energy_eV_per_atom": -0.319, "structure_is_from": "the Materials Project"}], "energy_above_that_mixture_meV_per_atom": 2}, "notes_on_the_results": {"notes": ["The values with spin–orbit coupling rest on a further run, with no atom moved. All the others leave it out. The states at the Fermi level that it has with the coupling are averaged over about 0.1 eV, and the mesh of k-points doesn't resolve so few.", "With a gap as narrow as this crystal's, r²SCAN+rVV10 can put the wrong valley lowest, as it does in Ge.", "Through its 3 Te and 3 S, Sb shares edges with 9 Sb, and corners with 3 Sb (Sb–S–Sb 180°).", "The strongest bonds, judged by their lengths, form layers, and the shortest contact between those is Te–Te at 4.00 Å.", "The relaxed crystal is itself among the listed phases, one built by analogy with a form of Sb₂Te₂Se.", "No moments survive from a start with parallel spins.", "The band gap is direct, at Γ.", "With spin–orbit coupling any gap is at most 0.01 eV."]}, "run_times": {"relaxation_and_ground_state": ["The learned potential PET-MAD, first guess at the structure, which DFT may not use (5 atoms): 12 s on 4 vCPUs (AMD EPYC).", "r²SCAN+rVV10 single point, 4 runs (5 atoms, 100 k-points): from 4 s to 6 s (spin-polarised, light settings) on 4 vCPUs, summing to 20 s.", "r²SCAN+rVV10 relaxation, 2 runs (5 atoms): 9 s (121 k-points, 6 steps) and 19 s (338 k-points, 5 steps) on 4 vCPUs (Intel Xeon 6975P-C).", "r²SCAN+rVV10 single point with band energies, 3 runs (5 atoms, 169 k-points): from 3 s to 11 s (both of those: bands at 3 k-points) on 4 vCPUs (AMD EPYC), summing to 19 s.", "r²SCAN+rVV10+SOC single point with band energies (5 atoms, 100 k-points, bands at 8 k-points): 7 s on 4 vCPUs (Intel Xeon 6975P-C).", "r²SCAN+rVV10+SOC single point with density of states (5 atoms, 121 k-points, 968-point k-mesh for the density of states): 24 s on 16 vCPUs (AMD EPYC).", "Together these used 12 vCPU-minutes."]}}